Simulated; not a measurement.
{"material": "amorphous Sc₀.₆La₀.₄O₁.₅ on Si", "family": "amorphous insulators on silicon, germanium and other cubic channels", "design": {"channel": "Si", "host": "Sc", "guest": "La", "share": 0.4, "nitrogen": 0}, "what": "one cell of amorphous Sc₀.₆La₀.₄O₁.₅", "formula": "La16Sc24O60", "method": "Quenched from the melt with the learned potential PET-MAD, which also gave the vibrations, and relaxed with its cell in r²SCAN (our DFT code). The gap with vibrations is from one snapshot, so its difference from the gap at rest is noisy. A gap is at Γ. It passes over one filled level for every 20 anions, and up to as many empty ones that are spread over fewer than ten atoms. The optical permittivity is from r²SCAN in VASP.", "check_against_measurements": {"summary": "This method failed its check, against internal photoemission from one group on 12 channels and photoemission from seven groups on silicon. Between channels, a change in the insulator's conduction edge over the channel's valence edge was 0.68 eV off (root mean square), where 0.5 was allowed and predicting no change gives 0.70. A change of insulator was 0.69 eV off for electrons, against 0.64, and 0.87 for holes, against 0.92. Without silica, both were about twice as far off as predicting no change. Against internal photoemission, the conduction edges of insulators other than silica lay 0.5 eV too low on silicon, on average, and 0.5 eV too high on germanium. Barriers for holes were 0.7 eV too high on average, and Al₂O₃'s and HfO₂'s on silicon 0.9 to 2.3 eV too high. Nine of the alloy channels weren't compared, SiGe among them. The channel's gap, which the barrier for electrons subtracts, is unchecked, as are the density, the permittivity and the bonds.", "properties": {}}, "caveats": ["By our own rule, a cell is partly crystallised if its cations' strongest Bragg peak is over half a perfect crystal's. Glassy ones have 0.15 to 0.4 of it, and some lie between.", "The hybrid's gaps of these glasses can miss those of real films by about 2 eV either way. Silica's is 9.9 eV against a measured 8.9 (Afanas'ev and Stesmans, 2000)."], "quench_ps": 13.8, "partly_crystallised": false, "density_g_cm3": 4.858, "optical_permittivity_zz": 4.177, "gap_ev": {"r2scan": 4.235, "hse06": 5.308, "dielectric_dependent_pbe0": 5.959, "dielectric_dependent_pbe0_with_vibrations": 5.622}, "cations": {"La": {"anions_around": 6.812, "median_bond_angstrom": 2.468}, "Sc": {"anions_around": 5.542, "median_bond_angstrom": 2.103}}, "largest_force_left_ev_angstrom": 0.014, "structure_from_learned_potential": {"lattice_angstrom": [[11.485, 0.0, 0.0], [0.0, 11.485, 0.0], [0.0, 0.0, 11.485]], "sites_fractional": [["O", 0.8847, 0.568, 0.5816], ["Sc", 0.6995, 0.553, 0.9021], ["O", 0.0055, 0.9935, 0.3532], ["O", 0.1219, 0.6777, 0.7009], ["Sc", 0.8873, 0.5692, 0.1476], ["Sc", 0.4028, 0.0372, 0.3726], ["O", 0.4523, 0.9272, 0.5074], ["Sc", 0.9808, 0.3302, 0.2978], ["O", 0.3496, 0.6925, 0.5911], ["O", 0.0398, 0.2155, 0.1823], ["La", 0.8414, 0.8096, 0.9518], ["O", 0.1835, 0.2742, 0.6158], ["Sc", 0.1512, 0.5669, 0.2058], ["O", 0.0321, 0.4516, 0.7752], ["O", 0.8225, 0.4113, 0.0665], ["La", 0.4313, 0.7507, 0.4008], ["La", 0.1053, 0.0894, 0.5247], ["Sc", 0.7404, 0.2733, 0.9522], ["O", 0.548, 0.1404, 0.3401], ["La", 0.7286, 0.8061, 0.6475], ["O", 0.8861, 0.6045, 0.8956], ["O", 0.3469, 0.0684, 0.7067], ["Sc", 0.9639, 0.6196, 0.7304], ["La", 0.6807, 0.5478, 0.4348], ["O", 0.5232, 0.8788, 0.2453], ["O", 0.5291, 0.213, 0.554], ["O", 0.7582, 0.6673, 0.0875], ["O", 0.5792, 0.5052, 0.772], ["O", 0.6633, 0.7164, 0.841], ["Sc", 0.4726, 0.2981, 0.3976], ["Sc", 0.8441, 0.0669, 0.7634], ["O", 0.7078, 0.2129, 0.1132], ["La", 0.2433, 0.2359, 0.1558], ["O", 0.4434, 0.811, 0.7828], ["O", 0.0033, 0.6672, 0.2447], ["O", 0.7982, 0.727, 0.4072], ["O", 0.0281, 0.7695, 0.4672], ["O", 0.3697, 0.3869, 0.5204], ["O", 0.2846, 0.5921, 0.1026], ["Sc", 0.3799, 0.9122, 0.1373], ["Sc", 0.4834, 0.649, 0.7112], ["La", 0.9233, 0.3598, 0.6116], ["La", 0.4486, 0.4895, 0.1679], ["O", 0.3061, 0.901, 0.3101], ["O", 0.8003, 0.1942, 0.6583], ["O", 0.1337, 0.4167, 0.2847], ["Sc", 0.8603, 0.8964, 0.3962], ["O", 0.8553, 0.4822, 0.3014], ["Sc", 0.131, 0.9666, 0.9815], ["Sc", 0.3576, 0.9034, 0.6498], ["O", 0.0372, 0.5137, 0.0694], ["O", 0.381, 0.0815, 0.1895], ["O", 0.2102, 0.1156, 0.9889], ["O", 0.032, 0.277, 0.4508], ["O", 0.8266, 0.2405, 0.3087], ["O", 0.0052, 0.0256, 0.6974], ["O", 0.2232, 0.8583, 0.0831], ["Sc", 0.2114, 0.3685, 0.4408], ["La", 0.7163, 0.1403, 0.4585], ["O", 0.2973, 0.1599, 0.4398], ["O", 0.7364, 0.3773, 0.527], ["O", 0.5879, 0.6732, 0.5687], ["La", 0.3867, 0.148, 0.8933], ["O", 0.7948, 0.9633, 0.5382], ["O", 0.1385, 0.5113, 0.5219], ["Sc", 0.4624, 0.4181, 0.8923], ["O", 0.3631, 0.56, 0.827], ["La", 0.1209, 0.8437, 0.2757], ["Sc", 0.949, 0.4471, 0.931], ["O", 0.3695, 0.3343, 0.0196], ["Sc", 0.0744, 0.8609, 0.7067], ["O", 0.8527, 0.1447, 0.9201], ["O", 0.9809, 0.9273, 0.0614], ["O", 0.4728, 0.7623, 0.0386], ["Sc", 0.183, 0.687, 0.5281], ["O", 0.351, 0.3532, 0.2878], ["O", 0.6825, 0.8883, 0.0479], ["La", 0.2926, 0.7144, 0.9378], ["O", 0.5546, 0.637, 0.2781], ["Sc", 0.9426, 0.6329, 0.4183], ["O", 0.232, 0.6731, 0.3501], ["O", 0.9121, 0.7897, 0.7453], ["O", 0.1704, 0.869, 0.8481], ["O", 0.7924, 0.3991, 0.8337], ["O", 0.5817, 0.2567, 0.8828], ["Sc", 0.6101, 0.7539, 0.1507], ["La", 0.2304, 0.4578, 0.7026], ["Sc", 0.5677, 0.8659, 0.9061], ["La", 0.5968, 0.0556, 0.1565], ["O", 0.7162, 0.9439, 0.8013], ["La", 0.626, 0.3248, 0.6901], ["O", 0.3879, 0.3175, 0.7595], ["O", 0.1953, 0.8936, 0.5809], ["O", 0.5935, 0.3948, 0.3084], ["O", 0.4713, 0.9905, 0.9885], ["Sc", 0.7346, 0.3504, 0.2153], ["La", 0.8948, 0.0896, 0.156], ["O", 0.7651, 0.9971, 0.2913], ["Sc", 0.3566, 0.2189, 0.6126], ["O", 0.5779, 0.4859, 0.0106]]}, "structure_after_r2scan": {"lattice_angstrom": [[11.531, 0.605, -0.025], [0.605, 11.286, 0.297], [-0.025, 0.297, 11.233]], "sites_fractional": [["O", 0.8756, 0.5711, 0.6292], ["Sc", 0.711, 0.5234, 0.8937], ["O", 0.0118, 0.955, 0.3436], ["O", 0.1401, 0.6811, 0.7471], ["Sc", 0.916, 0.5797, 0.1854], ["Sc", 0.4078, 0.0454, 0.3382], ["O", 0.4521, 0.9383, 0.4963], ["Sc", 0.9547, 0.3276, 0.3157], ["O", 0.3476, 0.6326, 0.6157], ["O", 0.0495, 0.1807, 0.2511], ["La", 0.8421, 0.826, 0.9632], ["O", 0.1912, 0.2902, 0.6393], ["Sc", 0.1857, 0.5468, 0.2254], ["O", 0.0526, 0.4538, 0.8059], ["O", 0.8681, 0.4158, 0.1286], ["La", 0.4279, 0.7549, 0.4162], ["La", 0.1112, 0.0764, 0.4583], ["Sc", 0.783, 0.2016, 0.9023], ["O", 0.5266, 0.1748, 0.2859], ["La", 0.7242, 0.7713, 0.6462], ["O", 0.8782, 0.5984, 0.909], ["O", 0.3408, 0.0768, 0.6859], ["Sc", 0.9775, 0.6242, 0.7561], ["La", 0.6902, 0.5413, 0.4295], ["O", 0.5225, 0.9335, 0.2364], ["O", 0.521, 0.2238, 0.5144], ["O", 0.7885, 0.7041, 0.1356], ["O", 0.5949, 0.4721, 0.7755], ["O", 0.639, 0.6887, 0.8372], ["Sc", 0.4483, 0.3323, 0.3529], ["Sc", 0.841, 0.0089, 0.7165], ["O", 0.7433, 0.196, 0.081], ["La", 0.2163, 0.2563, 0.1573], ["O", 0.4276, 0.8056, 0.782], ["O", 0.0313, 0.6557, 0.2845], ["O", 0.8018, 0.7288, 0.4397], ["O", 0.0187, 0.7641, 0.525], ["O", 0.3409, 0.3925, 0.488], ["O", 0.2669, 0.6581, 0.1117], ["Sc", 0.3767, 0.922, 0.1176], ["Sc", 0.4901, 0.6307, 0.731], ["La", 0.9243, 0.3458, 0.6572], ["La", 0.4652, 0.5667, 0.1403], ["O", 0.3039, 0.9078, 0.2959], ["O", 0.7963, 0.1844, 0.716], ["O", 0.1149, 0.3997, 0.2989], ["Sc", 0.8771, 0.882, 0.4287], ["O", 0.8774, 0.5017, 0.3514], ["Sc", 0.0772, 0.0019, 0.9541], ["Sc", 0.3591, 0.9153, 0.6442], ["O", 0.0671, 0.5167, 0.0841], ["O", 0.3491, 0.096, 0.1623], ["O", 0.1269, 0.1656, 0.9796], ["O", 0.0141, 0.2766, 0.4804], ["O", 0.8062, 0.2433, 0.3029], ["O", 0.9925, 0.018, 0.6188], ["O", 0.2221, 0.9045, 0.0458], ["Sc", 0.1709, 0.3702, 0.4693], ["La", 0.6886, 0.1289, 0.4203], ["O", 0.2883, 0.1792, 0.4103], ["O", 0.7475, 0.3732, 0.5491], ["O", 0.5781, 0.6662, 0.5718], ["La", 0.3048, 0.1498, 0.8704], ["O", 0.7735, 0.962, 0.5531], ["O", 0.1112, 0.5276, 0.5398], ["Sc", 0.4843, 0.3794, 0.9025], ["O", 0.3844, 0.5486, 0.8699], ["La", 0.1384, 0.8248, 0.2295], ["Sc", 0.9705, 0.442, 0.9644], ["O", 0.3841, 0.2805, 0.9995], ["Sc", 0.0736, 0.8613, 0.6798], ["O", 0.8965, 0.0438, 0.8986], ["O", 0.9909, 0.9003, 0.0785], ["O", 0.4924, 0.772, 0.0563], ["Sc", 0.194, 0.6844, 0.5297], ["O", 0.3391, 0.4235, 0.2247], ["O", 0.6691, 0.9171, 0.035], ["La", 0.2663, 0.7412, 0.9121], ["O", 0.5619, 0.6712, 0.2849], ["Sc", 0.9564, 0.6175, 0.46], ["O", 0.254, 0.6662, 0.3643], ["O", 0.9172, 0.8114, 0.7562], ["O", 0.1569, 0.9224, 0.8185], ["O", 0.8345, 0.3662, 0.8734], ["O", 0.6086, 0.2296, 0.8852], ["Sc", 0.6332, 0.8032, 0.1764], ["La", 0.2465, 0.4698, 0.7228], ["Sc", 0.5598, 0.8617, 0.8983], ["La", 0.5539, 0.1149, 0.0807], ["O", 0.695, 0.9208, 0.7909], ["La", 0.6153, 0.2956, 0.6746], ["O", 0.4062, 0.3113, 0.7479], ["O", 0.2168, 0.8689, 0.563], ["O", 0.5876, 0.4176, 0.2895], ["O", 0.4427, 0.0003, 0.9549], ["Sc", 0.7177, 0.3493, 0.1671], ["La", 0.9011, 0.072, 0.1826], ["O", 0.7747, 0.9804, 0.3026], ["Sc", 0.3577, 0.2261, 0.5863], ["O", 0.6113, 0.4512, 0.0265]]}, "run_times": ["r²SCAN and HSE06 on the channel's crystal in our DFT code (8 atoms): 26 s on 16 vCPUs (Intel Xeon).", "melt, quench and vibrations of the glass with PET-MAD, 6 runs (100 atoms): 1,692 to 2,012 s each on 4 vCPUs (AMD EPYC).", "r²SCAN relaxation of the glass in our DFT code, 6 runs (100 atoms): 200 to 399 s each on 16 vCPUs (AMD EPYC, Intel Xeon).", "levels of the glass in our DFT code, once with HSE06 and twice with dielectric-dependent PBE0, 6 runs (100 atoms): 235 to 506 s each on 16 vCPUs (AMD EPYC, Intel Xeon).", "melt and quench of the insulator on the channel with PET-MAD, 10 runs (214 atoms): 553 to 5,271 s each on 16 vCPUs (AMD EPYC, Intel Xeon).", "r²SCAN relaxation of the stack in our DFT code, 10 runs (214 atoms): 145 to 315 s each on 16 vCPUs (AMD EPYC, Intel Xeon)."]}